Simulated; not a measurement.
{"formula": "Sc4BBr3Cl2", "space_group": "C2/m", "property": "plasma frequency and Fermi velocity", "method": {"name": "r²SCAN", "program": "The DFT code and BoltzTraP2 26.3.1", "known_error": "In our tests on 28 metals, its plasma frequencies missed the measured ones by 13% in the median and were mostly too high, most of all in the magnets Fe and FeSn, at 1.7 and 2.6 times the measured."}, "notes": ["BoltzTraP2 interpolated the bands from 2018 irreducible k-points. The sums over the Fermi surface are at 300 K, without spin–orbit coupling. The plasma frequency is Drude's, unscreened. All electrons are taken to have one mean free path λ, which isn't calculated. Correlations that make electrons heavier are left out."], "caution": "Some of these results are doubtful; see the notes after them.", "values": {"plasma_frequency_eV": 1.99, "rms_fermi_velocity_1e5_m_per_s": 2.83, "resistivity_times_mean_free_path_1e-16_ohm_m2": 37.7, "lowest_plasma_frequency_eV": 0.62, "highest_plasma_frequency_eV": 3.26, "resistivity_times_mean_free_path_along_best_axis_1e-16_ohm_m2": 14.5, "resistivity_times_mean_free_path_along_worst_axis_1e-16_ohm_m2": 295}, "structure": {"cell": {"a": 16.735, "b": 3.644, "c": 7.622, "beta": 102.42}, "sites": [["Sc", "4i", 0.14, 0, 0.074], ["Sc", "4i", 0.5007, 0, 0.2045], ["B", "2a", 0, 0, 0], ["Br", "2c", 0, 0, 0.5], ["Br", "4i", 0.3282, 0, 0.1721], ["Cl", "4i", 0.3401, 0, 0.6831]], "relaxed_in": "r²SCAN", "starting_structure": "a calculated one from the Open Quantum Materials Database"}, "ground_state": {"method": "r²SCAN", "program": "dft", "energy_above_hull_meV_per_atom": 0, "magnetic_order": "none"}, "notes_on_the_results": {"notes": ["The plasma frequency is 3.26 eV along b, 0.95 at 12° from c and 0.62 at 12° from the normal to the bc plane, with a root mean square of 1.99. On their own k-mesh, these sums have 0.43 states per eV and atom at the Fermi level.", "The resistivity times λ is 14.5 × 10⁻¹⁶ Ω m² along b, 138 at 13° from c and 295 at 13° from the normal to the bc plane, with a harmonic mean of 37.7.", "Its free electrons move almost only along one direction. Such a metal often opens a gap by a Peierls distortion, which needs a larger cell or less symmetry than the relaxation allows."]}, "run_times": {"this_property": ["r²SCAN single point with band energies, 7 runs (10 atoms, 225 k-points): from 9 s (bands at 112 k-points) to 56 s (bands at 2,018 k-points) on 16 vCPUs, summing to 2.3 min.", "BoltzTraP2, band interpolation and Boltzmann transport, 4 runs (10 atoms): from 3 s (2 bands, 112 irreducible k-points) to 18 s (3 bands, 2,018 irreducible k-points) on 4 vCPUs (AMD EPYC), summing to 28 s.", "Together these used 38 vCPU-minutes."]}}